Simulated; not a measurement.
{"formula": "BaMg5Bi4", "space_group": "P-3m1", "property": "orbital make-up of the electronic states", "method": {"name": "r²SCAN+rVV10, with Löwdin's projections of the states", "program": "our DFT code", "known_error": "In our tests on 61 crystals, our DFT code and VASP agreed within 0.05 eV on a centre and 1 point on a share nine times in ten, but another choice of orbitals often changes a share by 10 to 60% of itself, and typically moves a centre by 0.1 eV, or by 0.3 for an early metal's d and 0.7 for a metal's p."}, "notes": ["Our DFT code projects the states on free atoms' orbitals, made orthogonal by Löwdin's method, and our own script averages over energy, so counts and shares are approximate.", "A shell's centre is the mean energy of the middle 80% of its filled states, over all its element's atoms, and its marks are the means around their 10% and 90% points. Its count includes its share of the bonds, so a formally empty shell has one too.", "Energies are from the valence-band top, and states are counted down to −17 eV. A shell may have gaps between its marks, so its centre is a mean and needn't be a level. Weight in a distant band can pull a mark far out, and the centre too.", "The shares of the highest filled and the lowest empty state are means over any states that are degenerate with them. Those within 0.3 eV can differ, since a flatter band nearby can outweigh that state.", "The empty d shell of Ba is projected on for the shares, and not for the counts.", "The d shell of Ba is wide enough to take in part of the neighbours' states, so its weight in the filled states can be too high.", "These states are calculated without spin–orbit coupling, which would split Ba 5p and Bi 6p, and could mix or swap the make-up of the band edges.", "The remaining notes are on the crystal's structure and ground state.", "Without spin–orbit coupling, the gap in r²SCAN+rVV10 of a compound of Pb, Bi or Po can be far wider than the real one, as it is in PbTe and Bi₂Te₃.", "With spin–orbit coupling a gap in r²SCAN+rVV10 is usually too narrow, so it needn't be nearer the real one than the gap without."], "caution": "Some of these results are doubtful; see the notes after them.", "structure": {"cell": {"a": 4.756, "c": 15.643}, "sites": [["Ba", "1a", 0, 0, 0], ["Mg", "1b", 0, 0, 0.5], ["Mg", "2d", "1/3", "2/3", 0.2048], ["Mg", "2d", "1/3", "2/3", 0.67], ["Bi", "2d", "1/3", "2/3", 0.3962], ["Bi", "2d", "1/3", "2/3", 0.8581]], "relaxed_in": "r²SCAN+rVV10", "starting_structure": "a calculated one, made by putting other elements into a structure from the Materials Project or the Crystallography Open Database and relaxing it with the learned potential PET-OMat"}, "values": {"filled_shells": {"Ba 5p": {"electrons_per_atom": 6.0, "centre_eV": -13.84, "lower_mark_eV": -14.0, "upper_mark_eV": -13.4}, "Bi 6s": {"electrons_per_atom": 1.9, "centre_eV": -10.6, "lower_mark_eV": -11.1, "upper_mark_eV": -8.8}, "Bi 6p": {"electrons_per_atom": 4.9, "centre_eV": -2.07, "lower_mark_eV": -3.9, "upper_mark_eV": -0.8}}, "shares_within_0.3_eV_of_the_valence_band_top_percent": {"Bi 6p": 92, "Ba 5d": 3, "the rest": 4}, "shares_within_0.3_eV_of_the_conduction_band_bottom_percent": {"Ba 5d": 15, "Bi 6p": 10, "Bi 6s": 3, "the rest": 72}, "shares_of_the_highest_filled_state_percent": {"Bi 6p": 93, "Bi 6s": 2, "the rest": 5}, "shares_of_the_lowest_empty_state_percent": {"Ba 5d": 18, "Bi 6p": 6, "Bi 6s": 3, "the rest": 73}}, "ground_state": {"method": "r²SCAN+rVV10", "program": "our DFT code", "energy_above_hull_meV_per_atom": 7, "magnetic_order": "none"}, "notes_on_the_results": {"notes": ["The highest energy at which Ba 5p holds most of the states is −13.65 eV, and the next band begins 2.10 eV above that.", "The rest of the states lies in shells that aren't named, such as most elements' outer s, or in no orbital, as between the atoms. At the conduction-band bottom it is so large that the named shells are a poor description. Most metals' empty p shells aren't projected on, so their neighbours' counts and shares take in part of that weight."]}, "run_times": {"this_property": ["Our DFT code, r²SCAN+rVV10 single point with density of states, 2 runs (10 atoms, 147 k-points, 784-point k-mesh for the density of states): 14 to 17 s each on 16 vCPUs (AMD EPYC).", "Of these, the runs added for the analysis of the shells (methods run: r²SCAN+rVV10) used 3.7 vCPU-minutes.", "Of these, the runs added for the analysis of the band edges (methods run: r²SCAN+rVV10) used 4.5 vCPU-minutes.", "A calculation may also rest on runs that weren't added for it."]}}